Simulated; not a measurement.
{"formula": "Ac2CdRuO6", "space_group": "P2_1/c", "property": "relaxed structure and formation energy", "method": {"name": "r²SCAN", "program": "dft", "known_error": "On oxides and halides in our tests, it missed measured formation enthalpies by 0.07 eV per atom and volumes by 1% on average."}, "notes": ["A learned potential took the relaxation's first steps, and DFT finished it. No distortion of lower symmetry was looked for, except any that an order of spins or orbitals brings, so the crystal may be unstable against one.", "The values with spin–orbit coupling rest on a further run, with no atom moved and the spins started along c. All the others leave it out.", "The hull is built from a list of measured and predicted phases of these elements, in the same method. Most of those were relaxed by a learned potential and then loosely by DFT, which in a few left the potential's cell as it was.", "In our tests the cohesive energies of 22 transition metals missed by 0.4 eV per atom on average, and a compound carries its elements' errors in proportion.", "A label such as O1 counts that element's sites, in the structure's order.", "The formation energy is relative to hcp Cd, fcc Ac, hcp Ru and O₂ molecules.", "Our list of phases has no other structure of this formula, so none was compared.", "Actinium has no stable isotope, so this crystal is radioactive.", "The magnetic orders were compared without spin–orbit coupling, which is strong on Ru, and can change which is lowest.", "r²SCAN can choose the wrong magnetic order, or give one to a crystal that really has none."], "caution": "Some of these results are doubtful; see the notes after them.", "structure": {"cell": {"a": 5.795, "b": 5.955, "c": 10.012, "beta": 124.46}, "sites": [["Cd", "2a", 0, 0, 0], ["Ac", "4e", 0.2624, 0.0543, 0.7518], ["Ru", "2d", 0.5, 0, 0.5], ["O", "4e", 0.1746, 0.0256, 0.2653], ["O", "4e", 0.2607, 0.6846, 0.0407], ["O", "4e", 0.3654, 0.2191, 0.0544]], "relaxed_in": "r²SCAN", "before_relaxation": {"source": "a calculated one from the Alexandria database", "space_group": "P2_1/c", "cell": {"a": 5.802, "b": 6.108, "c": 10.083, "beta": 124.76}, "sites": [["Cd", "2a", 0, 0, 0], ["Ac", "4e", 0.2651, 0.0605, 0.7499], ["Ru", "2d", 0.5, 0, 0.5], ["O", "4e", 0.1668, 0.036, 0.2668], ["O", "4e", 0.2601, 0.683, 0.0465], ["O", "4e", 0.3788, 0.2189, 0.0582]]}}, "values": {"formation_energy_eV_per_atom": -2.486, "energy_above_hull_meV_per_atom": 0, "cohesive_energy_eV_per_atom": 5.63, "band_gap_eV": 0.39, "gap_is_direct": false, "least_direct_gap_eV": 0.41, "density_g_per_cm3": 8.9, "volume_Å3_per_atom": 14.24, "magnetic_order": "ferromagnetic", "kind_of_order_is_decided_in_this_method": false, "net_moment_μB_per_formula_unit": 2.0, "formation_energy_with_spin_orbit_eV_per_atom": -2.483, "band_gap_with_spin_orbit_eV": 0.38, "dimensions_of_bonding": 3, "is_polar": false, "nearest_neighbours_Å": {"Ru–O": 1.98, "Cd–O": 2.25, "Ac–O": 2.49}, "neighbours": {"Cd": "6 O (2 at 2.25, 2 at 2.28 and 2 at 2.30 Å) [CdO₆ octahedron, angles 87 to 93°]", "Ac": "8 O at 2.49 to 2.91 Å [1 more O at 3.39 Å]", "Ru": "6 O (2 at 1.98, 2 at 2.02 and 2 at 2.05 Å) [RuO₆ octahedron]", "O1": "1 Ru at 2.02 Å, 1 Cd at 2.25 Å and 2 Ac at 2.49 and 2.57 Å", "O2": "1 Ru at 1.98 Å, 1 Cd at 2.30 Å and 3 Ac (1 at 2.54, 1 at 2.81 and 1 at 2.88 Å)", "O3": "1 Ru at 2.05 Å, 1 Cd at 2.28 Å and 3 Ac (1 at 2.52, 1 at 2.72 and 1 at 2.91 Å)"}, "shortest_distances_of_other_pairs_Å": {"Ac–Ru": 3.35, "Cd–Ac": 3.37}, "lowest_mixture_of_other_formulas": [{"formula": "Ac2RuO5", "space_group": "I4/m", "share_of_atoms": 0.8, "formation_energy_eV_per_atom": -2.787, "structure_is_by_analogy": true}, {"formula": "CdO", "space_group": "Fm-3m", "share_of_atoms": 0.2, "formation_energy_eV_per_atom": -1.257, "structure_is_from": "the Materials Project"}], "energy_above_that_mixture_meV_per_atom": -5}, "notes_on_the_results": {"notes": ["Through its 6 O, Cd shares faces with 2 Ac, edges with 4 Ac, and corners with 2 Ac and 6 Ru. Through its 8 O, Ac shares faces with 1 Cd and 1 Ru, edges with 2 Cd, 4 Ac and 2 Ru, and corners with 1 Cd, 6 Ac and 1 Ru. Through its 6 O, Ru shares faces with 2 Ac, edges with 4 Ac, and corners with 6 Cd and 2 Ac.", "The magnetic order is undecided, since the lowest states are too close to rank with confidence.", "The gap depends on the order: in r²SCAN and on the same k-points, another state, with opposed spins and no net moment, has a gap that is 0.18 eV wider.", "The band gap is indirect, from Γ to the zone-boundary point k = (0.5, 0, 0). Both edges of the gap belong to the minority spin. The least direct gap within one spin lies at Γ. Here k is in the reciprocal axes of the conventional cell.", "Without a U, the gap in r²SCAN of a compound with moments on an open d shell can be several times too narrow."]}, "run_times": {"relaxation_and_ground_state": ["The learned potential PET-MAD, first guess at the structure, which DFT may not use (20 atoms): 12 s on 4 vCPUs (AMD EPYC).", "r²SCAN single point, 2 runs (20 atoms): 22 s (48 k-points, light settings) and 86 s (36 k-points, spin-polarised) on 4 vCPUs (Intel Xeon).", "r²SCAN single point, 16 runs (spin-polarised): from 11 s (20 atoms, 48 k-points, light settings) to 5.9 min (40 atoms, 80 k-points) on 16 vCPUs, summing to 26 min.", "r²SCAN relaxation (20 atoms, 72 k-points, spin-polarised, 12 steps): 3.6 min on 16 vCPUs (AMD EPYC).", "r²SCAN single point with band energies, 4 runs (20 atoms, spin-polarised): from 44 s (160 k-points, bands at 20 k-points) to 2.5 min (160 k-points, bands at 160 k-points) on 16 vCPUs, summing to 5.2 min.", "r²SCAN+SOC single point with band energies (20 atoms, 48 k-points, bands at 14 k-points): 6.7 min on 16 vCPUs (Intel Xeon).", "Together these used 11 vCPU-hours."]}}